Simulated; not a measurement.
{"formula": "C3H4N6O2", "space_group": "P2_1/c", "property": "electric field gradients and quadrupole couplings", "method": {"name": "r²SCAN+rVV10", "program": "dft", "known_error": "In our tests on 74 crystals, 83 quadrupole couplings of various elements lay typically 10% from the measured ones, and within 25% four times in five, though small ones can be far off."}, "notes": ["The gradients are for atoms at rest. Vzz is the tensor's principal value of largest size. A coupling is the size of eQVzz/h, for the isotope's tabulated quadrupole moment Q (Stone, IAEA, INDC(NDS)-0833, 2021). A site's number counts its element's sites in the structure's order.", "Our tests had no ²H, and no ¹⁴N in a molecule. Where water or a CH₃, NH₃ or NH₄ group turns, a measured coupling is an average, and can be far smaller.", "The remaining notes are on the crystal's structure and ground state.", "In a crystal of molecules, the gap in r²SCAN+rVV10 was typically 35 to 45% narrower than by G₀W₀ in our tests."], "caution": "Some of these results are doubtful; see the notes after them.", "values": {"sites": {"C1": {"Vzz_1e21_V_per_m2": -1.27, "asymmetry": 0.4}, "C2": {"Vzz_1e21_V_per_m2": 4.18, "asymmetry": 0.52}, "C3": {"Vzz_1e21_V_per_m2": 4.57, "asymmetry": 0.43}, "H1": {"Vzz_1e21_V_per_m2": 2.71, "asymmetry": 0.05, "isotope": "2H", "quadrupole_coupling_size_MHz": 0.187, "highest_NQR_line_MHz": 0.143}, "H2": {"Vzz_1e21_V_per_m2": 2.66, "asymmetry": 0.06, "isotope": "2H", "quadrupole_coupling_size_MHz": 0.184, "highest_NQR_line_MHz": 0.14}, "H3": {"Vzz_1e21_V_per_m2": 2.68, "asymmetry": 0.07, "isotope": "2H", "quadrupole_coupling_size_MHz": 0.185, "highest_NQR_line_MHz": 0.142}, "H4": {"Vzz_1e21_V_per_m2": 2.6, "asymmetry": 0.06, "isotope": "2H", "quadrupole_coupling_size_MHz": 0.18, "highest_NQR_line_MHz": 0.138}, "O1": {"Vzz_1e21_V_per_m2": 20.9, "asymmetry": 0.96, "isotope": "17O", "quadrupole_coupling_size_MHz": 12.9, "highest_NQR_line_MHz": 3.44}, "O2": {"Vzz_1e21_V_per_m2": 20.6, "asymmetry": 1.0, "isotope": "17O", "quadrupole_coupling_size_MHz": 12.8, "highest_NQR_line_MHz": 3.38}, "N1": {"Vzz_1e21_V_per_m2": -6.07, "asymmetry": 0.58, "Vzz_axis": "at 90° to its shortest bond (to C)", "isotope": "14N", "quadrupole_coupling_size_MHz": 3.0, "highest_NQR_line_MHz": 2.69}, "N2": {"Vzz_1e21_V_per_m2": -8.95, "asymmetry": 0.74, "Vzz_axis": "at 45° to its shortest bond (to N)", "isotope": "14N", "quadrupole_coupling_size_MHz": 4.42, "highest_NQR_line_MHz": 4.14}, "N3": {"Vzz_1e21_V_per_m2": 2.05, "asymmetry": 0.92, "Vzz_axis": "towards a neighbouring N", "isotope": "14N", "quadrupole_coupling_size_MHz": 1.01, "highest_NQR_line_MHz": 0.992}, "N4": {"Vzz_1e21_V_per_m2": -11.6, "asymmetry": 0.49, "Vzz_axis": "at 88° to its shortest bond (to N)", "isotope": "14N", "quadrupole_coupling_size_MHz": 5.74, "highest_NQR_line_MHz": 5.01}, "N5": {"Vzz_1e21_V_per_m2": -8.19, "asymmetry": 0.71, "Vzz_axis": "at 41° to its shortest bond (to C)", "isotope": "14N", "quadrupole_coupling_size_MHz": 4.05, "highest_NQR_line_MHz": 3.76}, "N6": {"Vzz_1e21_V_per_m2": -9.22, "asymmetry": 0.57, "Vzz_axis": "at 54° to its shortest bond (to N)", "isotope": "14N", "quadrupole_coupling_size_MHz": 4.56, "highest_NQR_line_MHz": 4.07}}}, "structure": {"cell": {"a": 6.085, "b": 8.734, "c": 10.895, "beta": 98.51}, "sites": [["C", "4e", 0.0111, 0.1671, 0.4254], ["C", "4e", 0.3103, 0.6826, 0.5754], ["C", "4e", 0.3586, 0.687, 0.1728], ["H", "4e", 0.3182, 0.5697, 0.6177], ["H", "4e", 0.4193, 0.6881, 0.5048], ["H", "4e", 0.4193, 0.7299, 0.2652], ["H", "4e", 0.4757, 0.6036, 0.1453], ["O", "4e", 0.076, 0.575, 0.7857], ["O", "4e", 0.2606, 0.0514, 0.8169], ["N", "4e", 0.0818, 0.717, 0.5217], ["N", "4e", 0.0662, 0.1611, 0.0695], ["N", "4e", 0.1061, 0.013, 0.7376], ["N", "4e", 0.1393, 0.6126, 0.1705], ["N", "4e", 0.2154, 0.1441, 0.4809], ["N", "4e", 0.2428, 0.2555, 0.5704]], "relaxed_in": "r²SCAN+rVV10", "starting_structure": "a measured one from the Crystallography Open Database"}, "ground_state": {"method": "r²SCAN+rVV10", "program": "dft", "energy_above_hull_meV_per_atom": 554, "magnetic_order": "none"}, "notes_on_the_results": {"notes": ["By Löwdin's projections, N2's p orbital along the axis of Vzz holds 1.47 electrons, and the two across it 1.06 each on average; N4's p orbital along the axis of Vzz holds 1.58 electrons, and the two across it 1.12 each on average; N6's p orbital along the axis of Vzz holds 1.47 electrons, and the two across it 1.05 each on average. These counts move charge from anions to cations, so they compare only between sites with like neighbours, and to about 0.03 electron. In our tests such counts followed large changes of a gradient, but not always those of about 10%.", "Where the asymmetry is near 1, Vzz's sign and axis say little.", "The remaining notes are on the crystal's structure and ground state.", "Its volume ends 7% smaller and its cell's c ends 6% shorter than in the measured structure from which it began. The calculation leaves out thermal and zero-point expansion."]}, "run_times": {"this_property": ["r²SCAN+rVV10 single point with electric field gradients (60 atoms, 72 k-points): 11 s on 16 vCPUs (AMD EPYC).", "r²SCAN+rVV10 single point (60 atoms, 72 k-points): 62 s on 16 vCPUs (Intel Xeon).", "Together these used 19 vCPU-minutes."]}}